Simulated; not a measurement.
{"formula": "AgCrTiS4", "space_group": "I2_12_12_1", "property": "Bader charges", "method": {"name": "r²SCAN, with Bader's analysis of the density", "program": "our DFT code", "known_error": "In our tests on over 100 crystals, our DFT code's and VASP's mean charges of an element differed by 0.01 e in the median, and by about 0.3 e at most, in perchlorates, where our DFT code's match a calculation with all the electrons."}, "notes": ["A Bader charge is not an oxidation state: in a salt it's usually smaller, and in an alloy it also counts how the atoms share the space.", "Our own script averages the atoms' charges, and gives any maximum of the density on a bond between two like atoms of a non-metal or metalloid to those atoms.", "The remaining notes are on the crystal's structure and ground state.", "r²SCAN can choose the wrong magnetic order, or give one to a crystal that really has none."], "caution": "The crystal's structure or ground state is in some doubt; see the notes after the results.", "structure": {"cell": {"a": 7.219, "b": 7.321, "c": 10.19}, "sites": [["Ag", "4c", 0, 0.25, 0.1274], ["Cr", "4a", 0.4984, 0, 0.25], ["Ti", "4b", 0.25, 0.7665, 0], ["S", "8d", 0.0031, 0.4764, 0.5114], ["S", "8d", 0.2201, 0.2516, 0.7376]], "relaxed_in": "r²SCAN", "starting_structure": "a calculated one from the Materials Project"}, "values": {"mean_charges_e": {"Ag": 0.49, "Cr": 1.41, "Ti": 1.88, "S": -0.95}, "mean_basin_volumes_Å3": {"Ag": 20.7, "Cr": 10.0, "Ti": 9.1, "S": 23.7}}, "ground_state": {"method": "r²SCAN", "program": "our DFT code", "energy_above_hull_meV_per_atom": 4, "magnetic_order": "antiferromagnetic"}, "notes_on_the_results": {"notes": ["The remaining notes are on the crystal's structure and ground state.", "Calculated moments can open a gap as narrow as this crystal's in one that is really a metal, as r²SCAN's do in TaSe₂, though a real gap may also be wider."]}, "run_times": {"this_property": ["Our DFT code, r²SCAN single point with Bader charges (28 atoms, 72 k-points, spin-polarised): 81 s on 16 vCPUs (AMD EPYC)."]}}